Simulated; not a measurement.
{"formula": "LuTeI", "space_group": "P3m1", "property": "refractive index and optical absorption", "method": {"name": "r²SCAN+rVV10 by independent particles, moved to HSE06's gap, without excitons, local fields, phonons or spin–orbit coupling", "program": "dft", "known_error": "In our tests on 54 crystals with direct gaps over 1.2 eV, it missed the refractive index measured below the gap by 3% on average, while Abbe numbers were about a quarter too high, and absorption near the edge was often only half the measured."}, "notes": ["Local fields would lower the index and the absorption most for light polarised perpendicular to its layers. In our tests on four layered semiconductors, that index less the one within the layers was 0.2 to 0.6 too high, so a large birefringence may be half the real one, and a small one many times too small or of the wrong sign.", "The onsets share the error of HSE06's gap. In our tests on 150 semiconductors to which it gave 1 to 4 eV, HSE06 missed the measured gap by 0.3 eV on average, and was up to about 1 eV too narrow in ionic ones.", "The remaining notes are on the crystal's structure and ground state.", "The gap in r²SCAN+rVV10 is typically 20 to 30% too narrow, by our tests.", "With spin–orbit coupling a gap in r²SCAN+rVV10 is usually too narrow, so it needn't be nearer the real one than the gap without."], "caution": "Some of these results are doubtful; see the notes after them.", "values": {"refractive_index_at_long_wavelengths": 2.47, "electronic_permittivity": 6.09, "refractive_index_at_589_nm": 2.67, "refractive_index_at_589_nm_by_polarisation": {"across c": 2.75, "along c": 2.5}, "birefringence_at_long_wavelengths": 0.163, "birefringence_at_589_nm": 0.252, "abbe_number": null, "onset_of_direct_absorption_at_1_per_μm_eV": 3.29, "onset_above_band_gap_eV": 0.75, "onset_of_direct_absorption_at_10_per_μm_eV": 3.29, "direct_absorption_at_589_nm_per_μm": 0, "efficiency_of_an_ideal_solar_cell_0.5_μm_thick_by_direct_absorption_percent": 1.7}, "structure": {"cell": {"a": 4.246, "c": 6.894}, "sites": [["Lu", "1a", 0, 0, 0], ["Te", "1b", "1/3", "2/3", 0.2298], ["I", "1c", "2/3", "1/3", 0.7209]], "relaxed_in": "r²SCAN+rVV10", "starting_structure": "a calculated one from the Alexandria database"}, "ground_state": {"method": "r²SCAN+rVV10", "program": "dft", "energy_above_hull_meV_per_atom": 45, "magnetic_order": "none"}, "notes_on_the_results": {"notes": ["Every transition is moved up by 0.47 eV, which makes the least direct gap 3.29 eV, as in HSE06. The band gap in HSE06 is 2.54 eV, and without phonons nothing is absorbed between the two.", "The transition across r²SCAN+rVV10's least direct gap, at L, is allowed: its Kane energy 2|p|²/m is 1.84 eV, as a mean over polarisations (2.8 across c and 0.00 along c).", "The polarisations' onsets lie close together: their spread, from where one reaches 1 per μm to where all do, is 0.06 eV.", "Up to 10 eV, the mean ε₂, smoothed by 0.1 eV, has peaks of 10 at 3.6 eV, 8.8 at 5.7 eV and 7.6 at 7.7 eV.", "The mean index rises by 0.2000 from 656 to 486 nm, for an Abbe number of 8.4, which doesn't count, since with phonons the crystal would absorb some of that light across its indirect gap.", "Sunlight (AM1.5G) offers 5.7 mA/cm² above the band gap of 2.54 eV, of which a film 500 nm thick on a mirror, with no reflection at its front, absorbs 0.8 by direct transitions. With only the radiative loss of a perfect absorber with that gap, a film's efficiency would be 1.7%. With so indirect a gap a real film also absorbs with a phonon's help, as silicon does, and could be far more efficient.", "Spin–orbit coupling, which is left out, narrows the least direct gap by 0.18 eV, and may move the onsets by as much. A solar cell's efficiency could be far from this one."]}, "run_times": {"this_property": ["HSE06 single point with band energies, 2 runs (3 atoms, 108 k-points): 12 s (bands at 1 k-point) and 21 s (bands at 2 k-points) on 16 vCPUs (Intel Xeon).", "r²SCAN+rVV10 single point with independent-particle optics (3 atoms, 196 k-points, 54 bands, k·p interpolation between the k-points): 22 s on 4 vCPUs (AMD EPYC).", "r²SCAN+rVV10 single point with independent-particle optics (3 atoms, 196 k-points, 1 k-point for the optics, 14 empty bands): 9 s on 4 vCPUs (AMD EPYC).", "Together these used 11 vCPU-minutes."]}}